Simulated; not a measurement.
{"material": "PdCu", "space_group": "Pm-3m (221)", "method": "Plane-wave PAW DFT in our DFT code, on a perfect, fully ordered crystal, which may really be disordered, or stable only at another pressure or temperature. The main method, r²SCAN, relaxed it at 0 K within its space group, and searched its primitive cell for a lower electronic or magnetic state. Its Fermi surface is in r²SCAN, PBEsol, LAK (the meta-GGA of Lebeda, Aschebrock and Kümmel), HSE06 and r²SCAN with spin–orbit coupling, all from that structure and any moments, with no further search. Spin–orbit coupling is left out unless it's named. The interpolated bands were cut into sheets at a row of energies, for a thermal mean at 295 K, and Chambers's formula was summed over the electrons' semiclassical orbits on them, without magnetic breakdown. Except in any section on phonons, the scattering isn't calculated. Every state is assumed to have either the same mean free path λ or the same relaxation time, whose size then cancels from the weak-field Hall coefficient. In r²SCAN, PBEsol, LAK and r²SCAN with spin–orbit coupling the sheets are the program's coarser ones, since the run with the usual ones failed. The Hall tensors for assumed scattering in r²SCAN, PBEsol, LAK and r²SCAN with spin–orbit coupling, at 295 K, and any bands' parts of them, come instead from further runs, in which our own code summed the weak-field limit of Chambers's formula over the sheets' triangles, with no orbits. Those sheets were cut at the usual accuracy, though in PBEsol, LAK and r²SCAN with spin–orbit coupling without the program's optional refinement.", "definitions": "The Hall tensor R is that of E = (R B) × J, and is negative for electrons. Its mean is a third of its trace. The Hall density is 1/|eR|, from that mean, and counts the carriers only for a single round pocket. ρλ is the resistivity times an equal path, and its mean is that of the mean conductivity. The Hall mobility is the size of the mean R over the mean resistivity, so in an anisotropic metal it mixes directions. It's left out where the anisotropy is extreme, or puts it above the mobility for every choice of axes. The ballistic conductance is per area of the named plane. x lies along a, y in the plane of a and b, and z at right angles to both.", "tests": "Our tests, as shares of a Hall tensor's largest component (or of 0.5e-10 m³/C, if that is more), for assumed scattering: in the main method, finer meshes and sheets moved about 4,000 metals' tensors at 0 K by a median 0.3%, about one in 100 by over 10%, and the worst by 56%. Our own sum over the triangles stands in for the orbits where the usual sheets failed, where ρλ differs over tenfold between directions, or where the tensors at 0 and 295 K lie very far apart. In PBEsol, VASP with BoltzTraP2 repeated 131 cells of up to 8 atoms within a median 2.5% for equal paths and 5% for equal times, though a tenth were over about 20% off, and the worst 73%. The finer settings moved the mean transverse magnetoresistance at 100 T nm by a median 0.3% of itself and up to 20%, where it's over 0.001%. HSE06's k-mesh is twice as coarse as the others', and neither it nor the phonons' meshes were tested.", "lab_check": "Our Hall coefficients missed their lab check, which was fixed beforehand for equal paths. In 15 nonmagnetic compounds at room temperature, two of them silicides and none an aluminide, the main method's differed from the measured ones by a median 59%, with one sign wrong, and 5 of 14 elements' signs were wrong too. For equal times the compounds' differed by 57%, with no sign wrong. With the phonons' own scattering they differed by 39%, with no sign wrong, in the 14 that gave a value. Most of the measurements are of films or were read off figures, and three doubtful ones were left out. Other studies of three of our worst misses, which we looked for only afterwards, differ from those used by up to tenfold and lie nearer to ours, so these figures may overstate our errors up to twofold.", "series": ["The Cu–Pd system: Hall coefficients", "Crystals in Pm-3m with 1 Cu and 1 X in the primitive cell: Hall coefficients", "Crystals in Pm-3m with 1 Pd and 1 X in the primitive cell: Hall coefficients"], "doubts": ["Some of these results are doubtful; see the notes after them."], "with_the_phonons'_scattering": {"method": "The linearised Boltzmann equation was solved at 295 K, at each functional's own 0 K lattice and without spin–orbit coupling, with harmonic phonons and their couplings from density-functional perturbation theory. It leaves out thermal expansion, anharmonicity, defects and all other scattering. The mean free path is ρλ over the resistivity, averaged over three axes.", "by_method": {"r²SCAN": {"Hall_coefficient_1e-10_m3_C": -0.432, "resistivity_uohm_cm": 3.76, "mean_free_path_nm": 26.1, "Hall_mobility_cm2_V_s": 11.0, "cell_lengths_A": [2.98, 2.98, 2.98]}, "PBEsol": {"Hall_coefficient_1e-10_m3_C": 0.132, "resistivity_uohm_cm": 4.39, "mean_free_path_nm": 19.6, "Hall_mobility_cm2_V_s": 3.0, "cell_lengths_A": [2.962, 2.962, 2.962]}, "RPBE": {"Hall_coefficient_1e-10_m3_C": -0.472, "resistivity_uohm_cm": 4.44, "mean_free_path_nm": 22.8, "Hall_mobility_cm2_V_s": 11.0, "cell_lengths_A": [3.046, 3.046, 3.046]}}, "the_resistivity's_lab_check": "This method missed its lab check. At room temperature the main method differed from the measured phonon-limited resistivities of 10 compounds by a factor of 1.6 on average (7 too low). Studies of one compound can differ by 70%. It differed from 16 less certain values, most of which include defects' resistance, by a factor of 1.9 on average (15 too low).", "notes_on_the_results": {"doubts": ["With the phonons' scattering, the methods disagree on the mean Hall coefficient's sign."]}}, "Hall_coefficient_at_295_K_for_assumed_scattering_1e-10_m3_C": {"r²SCAN": {"equal_mean_free_paths": 1.37, "equal_relaxation_times": -0.961}, "PBEsol": {"equal_mean_free_paths": 1.65, "equal_relaxation_times": -0.688}, "LAK": {"equal_mean_free_paths": 0.624, "equal_relaxation_times": -1.26}, "HSE06": {"equal_mean_free_paths": -0.545, "equal_relaxation_times": -1.2}, "r²SCAN with spin–orbit coupling": {"equal_mean_free_paths": 1.27, "equal_relaxation_times": -0.666}}, "its_mean_for_equal_paths": {"sign": "The methods disagree on its sign.", "range_across_methods_1e-10_m3_C": 2.19, "as_percent_of_their_mean_size": 200.0, "equal_times_give_the_opposite_sign_in": ["r²SCAN", "PBEsol", "LAK", "r²SCAN with spin–orbit coupling"]}, "by_band_in_r²SCAN_for_equal_paths": {"about": "The bands near the Fermi level, upwards in energy, but for those with next to no part. Two that a screw axis sticks together on a face of the zone count as one.", "bands": [{"percent_of_the_conductivity": 2.3, "part_of_the_mean_Hall_coefficient_1e-10_m3_C": 0.338}, {"percent_of_the_conductivity": 11.3, "part_of_the_mean_Hall_coefficient_1e-10_m3_C": 0.861}, {"percent_of_the_conductivity": 86.3, "part_of_the_mean_Hall_coefficient_1e-10_m3_C": 0.174}]}, "magnetoresistance": {"about": "The rise of the resistivity in a field, in % and to no finer than 0.001, for equal paths. It depends only on the field times the path. A mean is over fields and currents along x, y and z. These values have no lab check.", "transverse_mean": {"r²SCAN": {"100 T nm": 1.4, "1000 T nm": 27.0}, "PBEsol": {"100 T nm": 1.8, "1000 T nm": 33.0}, "LAK": {"100 T nm": 0.87, "1000 T nm": 19.0}, "HSE06": {"100 T nm": 0.2, "1000 T nm": 11.0}, "r²SCAN with spin–orbit coupling": {"100 T nm": 1.1, "1000 T nm": 24.0}}, "longitudinal_mean": {"r²SCAN": {"100 T nm": 0.65, "1000 T nm": 8.4}, "PBEsol": {"100 T nm": 0.87, "1000 T nm": 12.0}, "LAK": {"100 T nm": 0.32, "1000 T nm": 4.1}, "HSE06": {"100 T nm": 0.028, "1000 T nm": 1.1}, "r²SCAN with spin–orbit coupling": {"100 T nm": 0.44, "1000 T nm": 6.4}}}, "Fermi_surface": {"r²SCAN": {"rho_lambda_1e-16_ohm_m2": 9.82, "mean_speed_1e5_m_s": 7.23, "ballistic_conductance_1e15_S_m2": {"(001)": 0.824, "(110)": 0.721, "(111)": 0.758}}, "PBEsol": {"rho_lambda_1e-16_ohm_m2": 8.87, "mean_speed_1e5_m_s": 6.33, "ballistic_conductance_1e15_S_m2": {"(001)": 0.905, "(110)": 0.801, "(111)": 0.841}}, "LAK": {"rho_lambda_1e-16_ohm_m2": 11.0, "mean_speed_1e5_m_s": 8.17, "ballistic_conductance_1e15_S_m2": {"(001)": 0.742, "(110)": 0.639, "(111)": 0.672}}, "HSE06": {"rho_lambda_1e-16_ohm_m2": 12.4, "mean_speed_1e5_m_s": 11.2, "ballistic_conductance_1e15_S_m2": {"(001)": 0.67, "(110)": 0.567, "(111)": 0.596}}, "r²SCAN with spin–orbit coupling": {"rho_lambda_1e-16_ohm_m2": 10.1, "mean_speed_1e5_m_s": 6.97, "ballistic_conductance_1e15_S_m2": {"(001)": 0.805, "(110)": 0.703, "(111)": 0.74}}}, "at_0_K": {"Hall_coefficient_1e-10_m3_C": {"r²SCAN": {"equal_mean_free_paths": 1.64, "equal_relaxation_times": -0.918}}, "largest_change_of_a_component_with_finer_meshes_and_sheets_in_r²SCAN": {"equal_mean_free_paths": {"1e-10_m3_C": 0.005, "percent_of_the_largest_component": 0.3}, "equal_relaxation_times": {"1e-10_m3_C": 0.007, "percent_of_the_largest_component": 0.7}}}, "copper_calculated_likewise": {"Hall_coefficient_at_295_K_1e-10_m3_C": {"with_the_phonons'_scattering": {"r²SCAN": -0.399, "PBEsol": -0.389, "RPBE": -0.477}, "equal_mean_free_paths": {"r²SCAN": -0.357, "PBEsol": -0.358, "LAK": -0.35, "HSE06": -0.375}, "equal_relaxation_times": {"r²SCAN": -0.452, "PBEsol": -0.453, "LAK": -0.444, "HSE06": -0.472}}, "transverse_magnetoresistance_at_100_T_nm_percent": {"r²SCAN": 0.027, "PBEsol": 0.027, "LAK": 0.027, "HSE06": 0.028}}, "structure_in_r²SCAN": {"conventional_cell": {"lengths_A": [2.9798, 2.9798, 2.9798], "angles_deg": [90.0, 90.0, 90.0]}, "primitive_vectors_A": [[2.9798, 0.0, 0.0], [0.0, 2.9798, 0.0], [0.0, 0.0, 2.9798]], "fractional_sites": [["Pd", 0.0, 0.0, 0.0], ["Cu", 0.5, 0.5, 0.5]]}, "notes_on_the_results": {"doubts": ["The mean Hall coefficient's sign depends on the scattering: r²SCAN's for equal paths is the opposite of that for equal times and the phonons' own scattering in r²SCAN and RPBE, and so may be wrong."]}, "run_times": ["r²SCAN relaxation of the crystal, with a search for lower electronic states, in our DFT code (2 atoms): 13 s on 32 vCPUs (AMD EPYC 9755).", "r²SCAN Fermi sheets at 295 K, with their orbits in a magnetic field, in our DFT code, in which at least one calculation stopped for want of memory: 10 s on 16 vCPUs (AMD EPYC).", "r²SCAN Fermi sheets at 295 K, with their orbits in a magnetic field, in our DFT code (2 atoms): 139 s on 16 vCPUs (Intel Xeon).", "r²SCAN Fermi sheets at 0 K, with their orbits in a magnetic field, in our DFT code, 2 runs (2 atoms): 38 to 63 s each on 16 vCPUs (Intel Xeon).", "PBEsol Fermi sheets at 295 K, with their orbits in a magnetic field, in our DFT code, in which at least one calculation stopped for want of memory: 10 s on 16 vCPUs (AMD EPYC).", "PBEsol Fermi sheets at 295 K, with their orbits in a magnetic field, in our DFT code (2 atoms): 43 s on 16 vCPUs (AMD EPYC).", "LAK Fermi sheets at 295 K, with their orbits in a magnetic field, in our DFT code, in which at least one calculation stopped for want of memory: 17 s on 16 vCPUs (Intel Xeon).", "LAK Fermi sheets at 295 K, with their orbits in a magnetic field, in our DFT code (2 atoms): 84 s on 16 vCPUs (Intel Xeon).", "HSE06 Fermi sheets at 295 K, with their orbits in a magnetic field, in our DFT code (2 atoms): 52 s on 16 vCPUs (Intel Xeon).", "r²SCAN with spin–orbit coupling Fermi sheets at 295 K, with their orbits in a magnetic field, in our DFT code, in which at least one calculation stopped for want of memory: 35 s on 16 vCPUs (AMD EPYC 9R45).", "r²SCAN with spin–orbit coupling Fermi sheets at 295 K, with their orbits in a magnetic field, in our DFT code (2 atoms): 46 s on 16 vCPUs (Intel Xeon).", "r²SCAN phonons and their Hall coefficient, in our DFT code (2 atoms): 285 s on 32 vCPUs (AMD EPYC).", "PBEsol relaxation of the crystal, with a search for lower electronic states, in our DFT code (2 atoms): 45 s on 32 vCPUs (Intel Xeon).", "PBEsol phonons and their Hall coefficient, in our DFT code (2 atoms): 218 s on 32 vCPUs (AMD EPYC).", "RPBE relaxation of the crystal, with a search for lower electronic states, in our DFT code (2 atoms): 18 s on 32 vCPUs (AMD EPYC 9755).", "RPBE phonons and their Hall coefficient, in our DFT code (2 atoms): 526 s on 32 vCPUs (AMD EPYC 9755).", "r²SCAN Fermi sheets at 295 K, for the sum over their triangles, in our DFT code, in which at least one calculation stopped for want of memory: 54 s on 16 vCPUs (Intel Xeon).", "r²SCAN Fermi sheets at 295 K, for the sum over their triangles, in our DFT code (2 atoms): 573 s on 32 vCPUs (Intel Xeon).", "PBEsol Fermi sheets at 295 K, for the sum over their triangles, in our DFT code, in which at least one calculation stopped for want of memory: 58 s on 16 vCPUs (Intel Xeon).", "PBEsol Fermi sheets at 295 K, for the sum over their triangles, in our DFT code (2 atoms): 33 s on 32 vCPUs (AMD EPYC).", "LAK Fermi sheets at 295 K, for the sum over their triangles, in our DFT code, in which at least one calculation stopped for want of memory: 33 s on 16 vCPUs (AMD EPYC).", "LAK Fermi sheets at 295 K, for the sum over their triangles, in our DFT code (2 atoms): 56 s on 32 vCPUs (AMD EPYC).", "r²SCAN with spin–orbit coupling Fermi sheets at 295 K, for the sum over their triangles, in our DFT code (2 atoms): 29 s on 16 vCPUs (AMD EPYC)."]}